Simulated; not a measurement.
{"formula": "BiGaSnO5", "space_group": "C2/c", "property": "relaxed structure and formation energy", "method": {"name": "r²SCAN", "program": "dft", "known_error": "On oxides and halides in our tests, it missed measured formation enthalpies by 0.07 eV per atom and volumes by 1% on average. Its competing phases and elements may have used one too. Put on one zero, their energies agreed within 0.13 meV per atom in nine of ten, but about one magnetic run in fifty ended in another state."}, "notes": ["A learned potential took the relaxation's first steps, and DFT finished it. No distortion of lower symmetry was looked for, except any that an order of spins or orbitals brings, so the crystal may be unstable against one.", "The values with spin–orbit coupling rest on a further run, with no atom moved. All the others leave it out. In our tests on four compounds of Pb, formation energies lay 0.12 eV per atom below measured enthalpies on average without the coupling, and 0.03 below with it.", "The hull is built from a list of measured and predicted phases of these elements, in the same method. Most of those were relaxed by a learned potential and then loosely by DFT, which in a few left the potential's cell as it was.", "Without spin–orbit coupling, which lowers free atoms of Tl, Pb, Bi and Po, the cohesive energy is too high.", "A label such as O1 counts that element's sites, in the structure's order.", "Our list of phases has no other structure of this formula, so none was compared.", "With spin–orbit coupling a gap in r²SCAN is usually too narrow, so it needn't be nearer the real one than the gap without."], "structure": {"cell": {"a": 6.805, "b": 9.292, "c": 7.356, "beta": 113.64}, "sites": [["Bi", "4e", 0, 0.3271, 0.25], ["Ga", "4e", 0, 0.6787, 0.25], ["Sn", "4a", 0, 0, 0], ["O", "4e", 0, 0.086, 0.25], ["O", "8f", 0.111, 0.2085, 0.6067], ["O", "8f", 0.1865, 0.4462, 0.9302]], "relaxed_in": "r²SCAN", "before_relaxation": {"source": "a calculated one from the Alexandria database", "space_group": "C2/c", "cell": {"a": 6.918, "b": 9.392, "c": 7.467, "beta": 114.16}, "sites": [["Bi", "4e", 0, 0.3276, 0.25], ["Ga", "4e", 0, 0.6777, 0.25], ["Sn", "4a", 0, 0, 0], ["O", "4e", 0, 0.0851, 0.25], ["O", "8f", 0.109, 0.2104, 0.6053], ["O", "8f", 0.1846, 0.4507, 0.9265]]}}, "values": {"formation_energy_eV_per_atom": -1.714, "energy_above_hull_meV_per_atom": 61, "cohesive_energy_eV_per_atom": 4.54, "band_gap_eV": 2.43, "gap_is_direct": true, "least_direct_gap_eV": 2.43, "density_g_per_cm3": 7.44, "volume_Å3_per_atom": 13.32, "magnetic_order": "none", "formation_energy_with_spin_orbit_eV_per_atom": -1.647, "band_gap_with_spin_orbit_eV": 2.04, "least_direct_gap_with_spin_orbit_eV": 2.04, "dimensions_of_bonding": 3, "is_polar": false, "nearest_neighbours_Å": {"Ga–O": 1.83, "Sn–O": 2.0, "Bi–O": 2.24}, "neighbours": {"Bi": "7 O at 2.24 to 2.66 Å", "Ga": "4 O (2 at 1.83 and 2 at 1.85 Å) [GaO₄ tetrahedron, angles 102 to 117°]", "Sn": "6 O (2 at 2.00, 2 at 2.05 and 2 at 2.11 Å) [SnO₆ octahedron, angles 81 to 99°]", "O1": "2 Sn at 2.00 Å (133° apart) and 1 Bi at 2.24 Å", "O2": "1 Ga at 1.85 Å, 1 Sn at 2.11 Å (Ga–O–Sn 124°) and 2 Bi at 2.45 and 2.66 Å", "O3": "1 Ga at 1.83 Å, 1 Sn at 2.05 Å (Ga–O–Sn 133°) and 1 Bi at 2.54 Å"}, "shortest_distances_of_other_pairs_Å": {"Bi–Ga": 3.27, "Ga–Sn": 3.51, "Bi–Sn": 3.54, "Sn–Sn": 3.68}, "lowest_mixture_of_other_formulas": [{"formula": "Bi2Sn2O7", "space_group": "Cc", "share_of_atoms": 0.688, "formation_energy_eV_per_atom": -1.634, "structure_is_from": "OQMD"}, {"formula": "Ga2O3", "space_group": "C2/m", "share_of_atoms": 0.312, "formation_energy_eV_per_atom": -2.087, "structure_is_from": "the Materials Project"}], "energy_above_that_mixture_meV_per_atom": 61}, "notes_on_the_results": {"notes": ["Through its 7 O, Bi shares edges with 2 Bi, 1 Ga and 4 Sn, and corners with 4 Ga. Through its 4 O, Ga shares an edge with 1 Bi, and corners with 4 Bi and 4 Sn. Through its 6 O, Sn shares edges with 4 Bi, and corners with 4 Ga and 2 Sn (Sn–O–Sn 133°).", "The formation energy is relative to rhombohedral Bi, α-Ga, grey Sn and O₂ molecules.", "No moments survive from a start with parallel spins.", "The band gap is direct, at Γ.", "Without spin–orbit coupling, a wide gap in r²SCAN of an oxide of Bi is typically within about 10% of the measured edge of absorption."]}, "run_times": {"relaxation_and_ground_state": ["The learned potential PET-MAD, first guess at the structure, which DFT may not use (16 atoms): 21 s on 4 vCPUs (AMD EPYC).", "r²SCAN single point, 2 runs (16 atoms): 9 s (30 k-points) and 20 s (45 k-points, spin-polarised) on 4 vCPUs (AMD EPYC).", "r²SCAN single point (16 atoms, 175 k-points): 14 s on 16 vCPUs (AMD EPYC).", "r²SCAN relaxation (16 atoms, 45 k-points, 7 steps): 8 s on 16 vCPUs (AMD EPYC).", "r²SCAN single point with band energies (16 atoms, 45 k-points, bands at 118 k-points): 10 s on 16 vCPUs (AMD EPYC).", "r²SCAN single point with band energies (16 atoms, 45 k-points, bands at 5 k-points): 11 s on 4 vCPUs (AMD EPYC).", "r²SCAN+SOC single point with band energies, 2 runs (16 atoms, 30 k-points): 11 s (bands at 11 k-points) and 19 s (with a search for the band edges over many further k-points) on 16 vCPUs (AMD EPYC).", "Together these used 21 vCPU-minutes."]}}